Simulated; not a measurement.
{"formula": "Ga2SiS", "space_group": "I-42d", "property": "point defect", "of": {"defect": "Si on Ga's site"}, "method": {"name": "DD-RSH-CAM supercell at one k-point, with the atoms held where r²SCAN left them after a search in PBEsol, and corrected for its size", "program": "VASP 6.6.1, with our DFT code for the band gap and the permittivities, and pydefect 0.10.1 for the correction"}, "notes": ["Charges from +1 to −1 were calculated, in a supercell of 48 atoms whose images lie 10.4 Å apart. There, at one mean-value k-point, away from Γ, VASP relaxed twelve defect structures with PBEsol, and then, with r²SCAN, the best at each charge that the defect held. A relaxation stops, often at its first step in the second functional, once it is predicted to gain under 4 meV more in the first or 8 meV in the second, and that gain is counted. One that runs out of steps may have up to 50 meV left. The size correction (after Kumagai and Oba) uses a static permittivity of 13.5 to 14.8 by axis.", "VASP then ran DD-RSH-CAM on four of the defect's structures and on the perfect cell, with the atoms held. Those are the states that were stable in r²SCAN or might become so, and the hybrid hasn't tested any other charge. The valence-band top is the perfect cell's highest level, moved by r²SCAN's step from its k-point to the true top, and the gap of 2.1 eV is DD-RSH-CAM's by our DFT code. DD-RSH-CAM's share of exact exchange falls from 100% at short range to 10% at long range, which is the inverse of the crystal's electronic permittivity, and is half way between at 0.4 Å.", "Only the nearest neighbours are listed, so longer bonds may be left out.", "The remaining notes are on the crystal's structure and ground state.", "The gap in r²SCAN is typically 20 to 30% too narrow, by our tests."], "structure": {"cell": {"a": 5.536, "c": 11.236}, "sites": [["Ga", "8d", 0.2392, 0.25, 0.125], ["Si", "4a", 0, 0, 0], ["S", "4b", 0, 0, 0.5]], "relaxed_in": "r²SCAN", "starting_structure": "a calculated one from the Alexandria database"}, "values": {"host_band_gap_eV": 2.12, "stable_charges": [1, -1], "transition_levels": [{"charges": "+1/-1", "above_valence_band_eV": 1.7, "below_conduction_band_eV": 0.43}]}, "ground_state": {"method": "r²SCAN", "program": "our DFT code", "energy_above_hull_meV_per_atom": 51, "magnetic_order": "none"}, "notes_on_the_results": {"notes": ["As the Fermi level rises through the gap, the defect's charge goes from +1 to −1. (+1/−1) lies 1.70 eV above the valence-band top and 0.43 eV below the conduction-band bottom. It takes more than one electron at once (negative U), and there the charge 0 lies 0.13 eV higher.", "Counting from the valence-band top, the study from r²SCAN's energies, in HSE06's gap of 2.1 eV, has (+1/−1) at 1.59 eV. That puts (+1/−1) 0.52 eV below HSE06's conduction-band bottom.", "At a charge of +1, it has 2 S at 2.28 Å and 2 Si at 2.33 Å, where Ga had 2 Si at 2.38 Å and 2 S at 2.44 Å. At a charge of −1, it has 1 S at 2.18 Å, 2 Si at 2.36 to 2.41 Å and 1 Ga at 2.47 Å, where Ga had 2 Si at 2.38 Å and 2 S at 2.44 Å (of which 1 S is now 3.64 Å away), and lies 1.2 Å off the site, and one S atom has moved 1.0 Å off its site."], "on_the_method": {"known_error": "This sort of defect wasn't checked systematically, but donors' levels deeper than 0.1 eV were 0.4 eV from measured ones on average, and anion vacancies' 0.2 eV."}}, "run_times": {"this_property": ["Our DFT code, r²SCAN DFPT permittivity and Born charges with their ground state (8 atoms, 5×5×5 k-mesh, 9×9×9 k-mesh for the density and further k-points of its own for the field's response): 36 s on 16 vCPUs (AMD EPYC).", "Our DFT code, RPA@r²SCAN dielectric matrix at one q-point with its ground state (8 atoms, 4 k-points, 718 empty bands, 150 eV screening cutoff): 14 s on 16 vCPUs (AMD EPYC).", "Our DFT code, DD-RSH-CAM single point (8 atoms, 75 k-points): 25 s on 16 vCPUs (AMD EPYC).", "Our DFT code, DD-RSH-CAM's screened stand-in single point with band energies (8 atoms, 75 k-points, bands at 2 k-points): 42 s on 16 vCPUs (AMD EPYC).", "Our DFT code, r²SCAN single point (8 atoms, 75 k-points): 6 s on 4 vCPUs (AMD EPYC).", "Our DFT code, HSE06 single point with band energies (8 atoms, 75 k-points, bands at 2 k-points): 42 s on 16 vCPUs (AMD EPYC).", "Our DFT code, r²SCAN single point with band energies (8 atoms, 147 k-points, bands at 4 k-points): 6 s on 4 vCPUs (Intel Xeon 6975P-C).", "Our DFT code, r²SCAN DFPT Γ-point phonons, permittivity and Born charges with their ground state (8 atoms, 5×5×5 k-mesh, 9×9×9 k-mesh for the density and further k-points of its own for the field's response): 46 s on 16 vCPUs (AMD EPYC).", "pydefect, finite-size charge corrections, 18 runs: 2 to 3 s each on 4 vCPUs, summing to 40 s.", "Its runs, timed or not, include those on the perfect crystal, and the semilocal search for the defect's structures."]}}